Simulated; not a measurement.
{"formula": "Cs3Y2Br9", "space_group": "R-3c", "property": "electronic permittivity and Born charges", "method": {"name": "HSE06 perturbation theory, with the ions held, on the structure from r²SCAN+rVV10", "program": "dft", "known_error": "In our tests of HSE06 on 19 crystals without moments, the electronic permittivity was typically 2% from the measured one, and at worst 35% too low."}, "notes": ["The indices and the reflectance, at normal incidence, hold well below the gap and above the vibrations, and the polarisability is by Clausius and Mossotti's relation. A single permittivity is a mean over directions, and the single index and the reflectance follow from the mean electronic permittivity. The principal indices are listed lowest first, and the birefringence is their spread.", "Tensors have x along a and y in the plane of a and b, and a Born tensor is that of the atom at its site's listed position, with a row for each direction of the field. An element's sites are numbered in the structure's order.", "The structure's stability wasn't tested in HSE06.", "The remaining notes are on the crystal's structure and ground state.", "The gap of a halide in r²SCAN+rVV10 is typically 25 to 35% too narrow, by our tests."], "structure": {"cell": {"a": 13.521, "c": 19.125}, "sites": [["Cs", "18e", 0.3379, 0, 0.25], ["Y", "12c", 0, 0, 0.149], ["Br", "18e", 0.8408, 0, 0.25], ["Br", "36f", 0.0064, 0.1805, 0.4157]], "relaxed_in": "r²SCAN+rVV10", "starting_structure": "a measured one from the Crystallography Open Database"}, "values": {"electronic_permittivity": 3.07, "refractive_index": 1.75, "principal_refractive_indices": [1.75, 1.755, 1.755], "birefringence": 0.004, "reflectance_below_the_gap": 0.075, "electronic_polarisability_Å3_per_formula_unit": 49.2, "electronic_permittivity_tensor": [[3.08, 0, 0], [0, 3.08, 0], [0, 0, 3.06]], "born_charges_e": [{"site": "Cs", "mean": 1.39, "tensor": [[1.4, 0, 0], [0, 1.42, 0.02], [0, -0.03, 1.36]]}, {"site": "Y", "mean": 3.21, "tensor": [[3.12, -0.01, 0], [0.01, 3.12, 0], [0, 0, 3.37]]}, {"site": "Br1", "mean": -1.18, "tensor": [[-1.39, 0, 0], [0, -0.7, 0], [0, 0, -1.44]]}, {"site": "Br2", "mean": -1.18, "tensor": [[-1.0, 0.32, 0.21], [0.31, -1.45, -0.4], [0.27, -0.49, -1.08]]}]}, "ground_state": {"method": "r²SCAN+rVV10", "program": "dft", "energy_above_hull_meV_per_atom": 0, "magnetic_order": "none"}, "run_times": {"this_property": ["HSE06 single point (28 atoms, 4 k-points): 18 s on 16 vCPUs (AMD EPYC).", "HSE06 DFPT permittivity and Born charges with their ground state (28 atoms, 4 k-points, further k-points of its own for the field's response): 60 s on 32 vCPUs (AMD EPYC).", "Together these used 37 vCPU-minutes."]}}